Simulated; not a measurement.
{"formula": "Sc4C3", "space_group": "I-43d", "property": "point defect", "of": {"defect": "Zn on Sc's site"}, "method": {"name": "HSE06 supercell at one k-point, with the atoms held where r²SCAN left them after a search in PBEsol, and corrected for its size", "program": "VASP 6.6.1, with our DFT code for the band gap and the permittivities, and pydefect 0.10.1 for the correction", "known_error": "Only two deep acceptors' levels were checked, which were 0.06 and 0.13 eV deeper than measured."}, "notes": ["Charges from +1 to −1 were calculated, in a supercell of 56 atoms whose images lie 10.2 Å apart. There, at one mean-value k-point, away from Γ, VASP relaxed eight defect structures with PBEsol, and then, with r²SCAN, the best at each charge that the defect held. A relaxation stops, often at its first step in the second functional, once it is predicted to gain under 4 meV more in the first or 8 meV in the second, and that gain is counted. One that runs out of steps may have up to 50 meV left. The size correction (after Kumagai and Oba) uses a static permittivity of 52.", "Only the nearest neighbours are listed, so longer bonds may be left out.", "A shallow level's depth isn't the hybrid's own, since the model takes its mass and permittivity from the study in r²SCAN.", "The remaining notes are on the crystal's structure and ground state.", "In an intermetallic compound, boride, carbide or silicide of a transition metal, the gap in r²SCAN can be too wide as well as too narrow."], "caution": "Some of these results are doubtful; see the notes after them.", "values": {"host_band_gap_eV": 1.01, "stable_charges": [0, -1], "transition_levels": [{"charges": "0/-1", "above_valence_band_eV": 0.0, "below_conduction_band_eV": 1.01, "kind": "shallow acceptor"}]}, "structure": {"cell": {"a": 7.203}, "sites": [["Sc", "16c", 0.0491, 0.0491, 0.0491], ["C", "12a", 0.375, 0, 0.25]], "relaxed_in": "r²SCAN", "starting_structure": "a calculated one from the Materials Project"}, "ground_state": {"method": "r²SCAN", "program": "our DFT code", "energy_above_hull_meV_per_atom": 0, "magnetic_order": "none"}, "notes_on_the_results": {"notes": ["VASP then ran HSE06 on two of the defect's structures and on the perfect cell, with the atoms held. Those are the states that were stable in r²SCAN or might become so, and the hybrid hasn't tested any other charge. The valence-band top is the perfect cell's highest level, moved by r²SCAN's step from its k-point to the true top, and the gap of 1.0 eV is HSE06's by our DFT code.", "As the Fermi level rises through the gap, the defect's charge goes from 0 to −1. (0/−1) is shallow: no deeper state of its hole was found, and a hydrogen-like model with a calculated band mass of 0.27 free-electron masses binds it by under 0.01 eV. No positive state was found to be stable in the gap.", "Counting from the valence-band top, the study from r²SCAN's energies, in the same gap, has (0/−1) shallow, under 0.01 eV from the valence-band top by a hydrogen-like model.", "At a charge of −1, it has 3 C at 2.12 Å, where Sc had 3 C at 2.25 Å, and lies 0.4 Å off the site.", "In HSE06 some of the charge is in a band at a charge of 0, so that state is left out.", "These further numbers aren't settled. A state at a charge of 0 isn't counted, since some of the charge is in a band. If it is counted, then by HSE06's own states, at 0 and −1, (0/−1) lies 0.43 eV inside the valence band. The energy of so spread a hole depends on the cell. At its one k-point, the perfect crystal's highest filled level lies 0.66 eV below the valence-band top, and the hole gains up to 0.18 eV by exchange with itself."]}, "run_times": {"this_property": ["Our DFT code, r²SCAN single point (14 atoms, 4×4×4 k-mesh): 8 s on 4 vCPUs (AMD EPYC).", "Our DFT code, HSE06 single point with band energies (14 atoms, 5×5×5 k-mesh, bands at 2 k-points): 63 s on 16 vCPUs (AMD EPYC).", "Our DFT code, r²SCAN single point with band energies (14 atoms, 5×5×5 k-mesh, bands at 4 k-points): 8 s on 4 vCPUs (AMD EPYC).", "Our DFT code, r²SCAN DFPT Γ-point phonons, permittivity and Born charges with their ground state (14 atoms, 6×6×6 k-mesh, 10×10×10 k-mesh for the density and further k-points of its own for the field's response): 57 s on 16 vCPUs (AMD EPYC).", "pydefect, finite-size charge corrections, 8 runs: 2 to 3 s each on 4 vCPUs, summing to 17 s.", "Its runs, timed or not, include those on the perfect crystal, and the semilocal search for the defect's structures."]}}